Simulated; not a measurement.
{"material": "GaN/Al₀.₁₈₇₅Ga₀.₈₁₂₅N on AlN(0001)", "family": "junctions of wurtzite nitrides and oxides", "design": {"substrate": "AlN", "face": "0001", "first": "GaN", "second": "Al0.1875Ga0.8125N"}, "junction": "GaN/Al₀.₁₈₇₅Ga₀.₈₁₂₅N on AlN(0001)", "substrate": "AlN", "face": "0001", "method": "VASP. Each layer is strained to the substrate's lattice and relaxed in r²SCAN+rVV10. Its band edges are HSE06's, plus the shift that spin–orbit coupling gives the valence edge in r²SCAN. A superlattice of the two, relaxed in r²SCAN, lines them up. An alloy's conduction edge is the centre of its lowest unfolded valley.", "check_against_measurements": {"summary": "Against ten measured wurtzite junctions, all with GaN or ZnO as one side, changes in the barrier for holes were worse than predicting none. That comes from ScAlN on GaN, which missed a second-hand value (Jin et al., 2020, as quoted by Lonergan et al., 2026) by 0.79 eV. Our DFT code gives the same barrier within 0.01, and the cause is unchecked. Scandium was left out of these rules after that was seen. The other nine missed by 0.07 on average, where their measured barriers average only 0.11 and none is over 0.25, so they miss the bar too. Of four barriers for electrons, two came out at about half the measured value, and one at over twice it. Larger barriers are unchecked, and the gaps weren't scored.", "properties": {"barrier for electrons": {"bar": "missed, with only four measured junctions against the six needed, which were 0.18 eV off on barriers that average 0.33", "least_change_taken_as_resolved": "0.35 eV"}, "barrier for holes": {"bar": "missed, with an error in a change of 0.25 eV, or 0.09 without one junction with scandium, where predicting no change has 0.17 and the bar is half of that", "least_change_taken_as_resolved": "0.35 eV"}}, "failed": {"barrier for holes, counting one junction with scandium, which was then left out of the family": "an error in a change of 0.25 eV, against a bar of 0.09 and 0.17 for predicting no change"}}, "limits": "The atoms are at rest and the interfaces abrupt. Each layer is taken as coherent and uniform, whether or not it could be grown so. This method's gaps are mostly too small, by up to about 0.3 eV in cubic III–V compounds, 0.5 in cubic II–VI ones and 0.9 in ZnO, so it can close a narrow gap that is really open. On this polar face the layers' polarisation gives them fields. The barriers are the steps at the interfaces, without those. An alloy's small cell can split its top valence bands without any strain, which lifts its valence edge. The small cell also mixes the valleys, so the conduction edge can lie 0.3 eV above the cell's lowest level, and is then uncertain by about 0.1. The line-up is the mean over two cuts of the alloy's cell, of which the first is shown.", "definition": "A barrier is the step in energy that a carrier meets in passing from the first layer into the second, as the mean of the superlattice's two interfaces. For electrons it is the second layer's conduction edge less the first's, and for holes the first layer's valence edge less the second's.", "barriers_eV": {"HSE06": {"electrons": 0.221, "holes": 0.147}, "HSE06 with spin–orbit coupling": {"electrons": 0.221, "holes": 0.148}}, "alignment_as_calculated": "of type I, with both carriers in the first layer, though its smaller barrier is near enough to zero for the method's error to change the type", "fields_along_0001_in_the_superlattices_layers_MV_per_cm": [-0.8, 0.7], "first_layer": {"material": "GaN", "cell": "four atoms", "unstrained_a_by_Vegards_law_A": 3.182, "mean_strain_in_plane_percent": -2.51, "strain_along_growth_axis_percent": 1.23, "mean_tensile_stress_in_plane_GPa": -12.4, "mean_bond_lengths_A": {"Ga–N": 1.922}, "band_gap_eV": {"HSE06": 3.326, "HSE06 with spin–orbit coupling": 3.325}, "HSE06_valleys_above_conduction_edge_eV": {"Γ": [0.0], "U": [1.97, 1.97, 1.97], "K": [2.61], "M": [3.36, 3.36, 3.36]}, "r2SCAN_splitting_of_top_two_valence_bands_eV": 0.005, "structure_before_relaxing": {"cell_A": [[3.102, 0.0, 0.0], [-1.551, 2.686, 0.0], [0.0, 0.0, 5.261]], "symbols": ["Ga", "N", "Ga", "N"], "positions_A": [[-0.0, 1.791, 1.315], [-0.0, 1.791, 3.288], [1.551, 0.895, 3.946], [1.551, 0.895, 0.658]]}, "structure_after_relaxing": {"cell_A": [[3.102, 0.0, 0.0], [-1.551, 2.686, 0.0], [0.0, 0.0, 5.245]], "symbols": ["Ga", "N", "Ga", "N"], "positions_A": [[0.0, 1.791, 1.324], [-0.0, 1.791, 3.265], [1.551, 0.895, 3.947], [1.551, 0.895, 0.643]]}}, "second_layer": {"material": "Al0.1875Ga0.8125N", "cell": "one special quasirandom structure of 32 atoms", "unstrained_a_by_Vegards_law_A": 3.167, "mean_strain_in_plane_percent": -2.05, "strain_along_growth_axis_percent": 1.1, "mean_tensile_stress_in_plane_GPa": -9.9, "mean_bond_lengths_A": {"Al–N": 1.876, "Ga–N": 1.926}, "band_gap_eV": {"HSE06": 3.694, "HSE06 with spin–orbit coupling": 3.693}, "HSE06_valleys_above_conduction_edge_eV": {"Γ": [0.0], "U": [1.72, 1.75, 1.72], "K": [2.28], "M": [2.92, 2.97, 2.92]}, "r2SCAN_splitting_of_top_two_valence_bands_by_strain_and_the_cells_low_symmetry_eV": 0.01, "structure_before_relaxing": {"cell_A": [[6.204, 0.0, 0.0], [-3.102, 5.373, 0.0], [0.0, 0.0, 10.413]], "symbols": ["Al", "N", "Ga", "N", "Ga", "N", "Ga", "N", "Ga", "N", "Ga", "N", "Ga", "N", "Ga", "N", "Al", "N", "Ga", "N", "Ga", "N", "Ga", "N", "Ga", "N", "Al", "N", "Ga", "N", "Ga", "N"], "positions_A": [[-0.0, 1.791, 1.302], [-0.0, 1.791, 3.254], [1.551, 0.895, 3.905], [1.551, 0.895, 0.651], [-0.0, 1.791, 6.508], [-0.0, 1.791, 8.46], [1.551, 0.895, 9.111], [1.551, 0.895, 5.857], [-1.551, 4.477, 1.302], [-1.551, 4.477, 3.254], [-0.0, 3.582, 3.905], [-0.0, 3.582, 0.651], [-1.551, 4.477, 6.508], [-1.551, 4.477, 8.46], [-0.0, 3.582, 9.111], [-0.0, 3.582, 5.857], [3.102, 1.791, 1.302], [3.102, 1.791, 3.254], [4.653, 0.895, 3.905], [4.653, 0.895, 0.651], [3.102, 1.791, 6.508], [3.102, 1.791, 8.46], [4.653, 0.895, 9.111], [4.653, 0.895, 5.857], [1.551, 4.477, 1.302], [1.551, 4.477, 3.254], [3.102, 3.582, 3.905], [3.102, 3.582, 0.651], [1.551, 4.477, 6.508], [1.551, 4.477, 8.46], [3.102, 3.582, 9.111], [3.102, 3.582, 5.857]]}, "structure_after_relaxing": {"cell_A": [[6.204, 0.0, 0.0], [-3.102, 5.373, 0.0], [0.0, 0.0, 10.397]], "symbols": ["Al", "N", "Ga", "N", "Ga", "N", "Ga", "N", "Ga", "N", "Ga", "N", "Ga", "N", "Ga", "N", "Al", "N", "Ga", "N", "Ga", "N", "Ga", "N", "Ga", "N", "Al", "N", "Ga", "N", "Ga", "N"], "positions_A": [[-0.0, 1.789, 1.3], [-0.0, 1.792, 3.18], [1.552, 0.903, 3.887], [1.554, 0.933, 0.688], [0.0, 1.788, 6.511], [-0.0, 1.788, 8.449], [1.553, 0.898, 9.13], [1.551, 0.898, 5.828], [-1.553, 4.476, 1.319], [-1.584, 4.458, 3.262], [-0.0, 3.575, 3.899], [0.0, 3.545, 0.663], [-1.558, 4.475, 6.495], [-1.553, 4.481, 8.443], [-0.0, 3.583, 9.116], [0.0, 3.579, 5.839], [3.102, 1.792, 1.312], [3.102, 1.831, 3.203], [4.652, 0.903, 3.887], [4.65, 0.933, 0.688], [3.102, 1.796, 6.498], [3.102, 1.791, 8.438], [4.651, 0.898, 9.13], [4.653, 0.898, 5.828], [1.553, 4.476, 1.319], [1.585, 4.458, 3.262], [3.102, 3.574, 3.89], [3.102, 3.542, 0.659], [1.558, 4.475, 6.495], [1.553, 4.481, 8.443], [3.102, 3.58, 9.119], [3.102, 3.579, 5.778]]}}, "superlattice_before_relaxing": {"cell_A": [[6.204, 0.0, 0.0], [-3.102, 5.373, 0.0], [0.0, 0.0, 31.33]], "symbols": ["Ga", "N", "Ga", "N", "Ga", "N", "Ga", "N", "Ga", "N", "Ga", "N", "Ga", "N", "Ga", "N", "Ga", "N", "Ga", "N", "Ga", "N", "Ga", "N", "Ga", "N", "Ga", "N", "Ga", "N", "Ga", "N", "Ga", "N", "Ga", "N", "Ga", "N", "Ga", "N", "Ga", "N", "Ga", "N", "Ga", "N", "Ga", "N", "Al", "N", "Ga", "N", "Ga", "N", "Ga", "N", "Ga", "N", "Ga", "N", "Ga", "N", "Ga", "N", "Al", "N", "Ga", "N", "Ga", "N", "Ga", "N", "Ga", "N", "Al", "N", "Ga", "N", "Ga", "N", "Al", "N", "Ga", "N", "Ga", "N", "Ga", "N", "Al", "N", "Ga", "N", "Ga", "N", "Al", "N"], "positions_A": [[0.0, 1.791, 1.324], [-0.0, 1.791, 3.265], [1.551, 0.895, 3.947], [1.551, 0.895, 0.643], [0.0, 1.791, 6.569], [-0.0, 1.791, 8.51], [1.551, 0.895, 9.191], [1.551, 0.895, 5.887], [0.0, 1.791, 11.814], [-0.0, 1.791, 13.754], [1.551, 0.895, 14.436], [1.551, 0.895, 11.132], [-1.551, 4.477, 1.324], [-1.551, 4.477, 3.265], [-0.0, 3.582, 3.947], [-0.0, 3.582, 0.643], [-1.551, 4.477, 6.569], [-1.551, 4.477, 8.51], [-0.0, 3.582, 9.191], [-0.0, 3.582, 5.887], [-1.551, 4.477, 11.814], [-1.551, 4.477, 13.754], [-0.0, 3.582, 14.436], [-0.0, 3.582, 11.132], [3.102, 1.791, 1.324], [3.102, 1.791, 3.265], [4.653, 0.895, 3.947], [4.653, 0.895, 0.643], [3.102, 1.791, 6.569], [3.102, 1.791, 8.51], [4.653, 0.895, 9.191], [4.653, 0.895, 5.887], [3.102, 1.791, 11.814], [3.102, 1.791, 13.754], [4.653, 0.895, 14.436], [4.653, 0.895, 11.132], [1.551, 4.477, 1.324], [1.551, 4.477, 3.265], [3.102, 3.582, 3.947], [3.102, 3.582, 0.643], [1.551, 4.477, 6.569], [1.551, 4.477, 8.51], [3.102, 3.582, 9.191], [3.102, 3.582, 5.887], [1.551, 4.477, 11.814], [1.551, 4.477, 13.754], [3.102, 3.582, 14.436], [3.102, 3.582, 11.132], [-0.0, 1.789, 17.034], [-0.0, 1.792, 18.915], [1.552, 0.903, 19.621], [1.554, 0.933, 16.422], [0.0, 1.788, 22.245], [-0.0, 1.788, 24.183], [1.553, 0.898, 24.865], [1.551, 0.898, 21.562], [-1.553, 4.476, 17.054], [-1.584, 4.458, 18.996], [-0.0, 3.575, 19.634], [0.0, 3.545, 16.398], [-1.558, 4.475, 22.23], [-1.553, 4.481, 24.177], [-0.0, 3.583, 24.85], [0.0, 3.579, 21.573], [3.102, 1.792, 17.047], [3.102, 1.831, 18.937], [4.652, 0.903, 19.621], [4.65, 0.933, 16.422], [3.102, 1.796, 22.232], [3.102, 1.791, 24.173], [4.651, 0.898, 24.865], [4.653, 0.898, 21.562], [1.553, 4.476, 17.054], [1.585, 4.458, 18.996], [3.102, 3.574, 19.624], [3.102, 3.542, 16.393], [1.558, 4.475, 22.23], [1.553, 4.481, 24.177], [3.102, 3.58, 24.853], [3.102, 3.579, 21.513], [-0.0, 1.789, 27.432], [-0.0, 1.792, 29.312], [1.552, 0.903, 30.018], [1.554, 0.933, 26.82], [-1.553, 4.476, 27.451], [-1.584, 4.458, 29.393], [-0.0, 3.575, 30.031], [0.0, 3.545, 26.795], [3.102, 1.792, 27.444], [3.102, 1.831, 29.334], [4.652, 0.903, 30.018], [4.65, 0.933, 26.82], [1.553, 4.476, 27.451], [1.585, 4.458, 29.393], [3.102, 3.574, 30.022], [3.102, 3.542, 26.79]]}, "superlattice_after_relaxing": {"cell_A": [[6.204, 0.0, 0.0], [-3.102, 5.373, 0.0], [0.0, 0.0, 31.33]], "symbols": ["Ga", "N", "Ga", "N", "Ga", "N", "Ga", "N", "Ga", "N", "Ga", "N", "Ga", "N", "Ga", "N", "Ga", "N", "Ga", "N", "Ga", "N", "Ga", "N", "Ga", "N", "Ga", "N", "Ga", "N", "Ga", "N", "Ga", "N", "Ga", "N", "Ga", "N", "Ga", "N", "Ga", "N", "Ga", "N", "Ga", "N", "Ga", "N", "Al", "N", "Ga", "N", "Ga", "N", "Ga", "N", "Ga", "N", "Ga", "N", "Ga", "N", "Ga", "N", "Al", "N", "Ga", "N", "Ga", "N", "Ga", "N", "Ga", "N", "Al", "N", "Ga", "N", "Ga", "N", "Al", "N", "Ga", "N", "Ga", "N", "Ga", "N", "Al", "N", "Ga", "N", "Ga", "N", "Al", "N"], "positions_A": [[0.0, 1.789, 1.328], [0.0, 1.789, 3.267], [1.552, 0.893, 3.939], [1.551, 0.898, 0.642], [0.0, 1.791, 6.561], [-0.0, 1.791, 8.507], [1.55, 0.895, 9.189], [1.552, 0.894, 5.883], [0.0, 1.79, 11.817], [-0.0, 1.789, 13.763], [1.552, 0.899, 14.453], [1.55, 0.896, 11.134], [-1.56, 4.472, 1.307], [-1.554, 4.476, 3.253], [-0.0, 3.583, 3.935], [0.0, 3.577, 0.649], [-1.55, 4.477, 6.565], [-1.551, 4.477, 8.51], [-0.0, 3.582, 9.192], [0.0, 3.582, 5.88], [-1.551, 4.479, 11.82], [-1.55, 4.482, 13.768], [-0.0, 3.581, 14.445], [0.0, 3.582, 11.138], [3.102, 1.798, 1.314], [3.102, 1.793, 3.259], [4.652, 0.893, 3.939], [4.653, 0.898, 0.642], [3.102, 1.79, 6.565], [3.102, 1.791, 8.51], [4.654, 0.895, 9.189], [4.652, 0.894, 5.883], [3.102, 1.79, 11.815], [3.102, 1.789, 13.759], [4.652, 0.899, 14.453], [4.654, 0.896, 11.134], [1.56, 4.472, 1.307], [1.554, 4.476, 3.253], [3.102, 3.582, 3.942], [3.102, 3.577, 0.587], [1.55, 4.477, 6.565], [1.551, 4.477, 8.51], [3.102, 3.582, 9.192], [3.102, 3.582, 5.886], [1.551, 4.479, 11.82], [1.55, 4.482, 13.768], [3.102, 3.58, 14.44], [3.102, 3.583, 11.138], [0.0, 1.79, 17.028], [-0.0, 1.792, 18.91], [1.552, 0.904, 19.618], [1.553, 0.934, 16.411], [-0.0, 1.788, 22.248], [-0.0, 1.788, 24.188], [1.553, 0.898, 24.87], [1.55, 0.898, 21.561], [-1.554, 4.477, 17.048], [-1.585, 4.458, 18.992], [-0.0, 3.575, 19.632], [0.0, 3.545, 16.389], [-1.559, 4.475, 22.23], [-1.554, 4.48, 24.18], [-0.0, 3.583, 24.856], [-0.0, 3.578, 21.573], [3.102, 1.793, 17.037], [3.102, 1.832, 18.93], [4.652, 0.904, 19.618], [4.651, 0.934, 16.411], [3.102, 1.797, 22.233], [3.102, 1.791, 24.175], [4.651, 0.898, 24.87], [4.654, 0.898, 21.561], [1.554, 4.477, 17.048], [1.585, 4.458, 18.992], [3.102, 3.574, 19.62], [3.102, 3.543, 16.38], [1.559, 4.475, 22.23], [1.554, 4.48, 24.18], [3.102, 3.58, 24.859], [3.102, 3.578, 21.51], [-0.0, 1.789, 27.439], [-0.0, 1.791, 29.32], [1.551, 0.904, 30.032], [1.554, 0.933, 26.826], [-1.553, 4.476, 27.462], [-1.585, 4.458, 29.404], [-0.0, 3.574, 30.042], [0.0, 3.545, 26.802], [3.102, 1.791, 27.451], [3.102, 1.831, 29.342], [4.653, 0.904, 30.032], [4.65, 0.933, 26.826], [1.553, 4.476, 27.462], [1.585, 4.458, 29.404], [3.102, 3.573, 30.028], [3.102, 3.542, 26.799]]}, "run_times": ["r²SCAN+rVV10 relaxation of a strained layer in VASP, 2 runs (4 to 32 atoms): 96 to 1,366 s each on 16 vCPUs (AMD EPYC).", "r²SCAN and HSE06 levels of a strained layer in VASP, 2 runs (4 to 32 atoms): 417 to 1,935 s each on 16 vCPUs (AMD EPYC, Intel Xeon).", "r²SCAN levels of a strained layer, without and with spin–orbit coupling, in VASP, 2 runs (4 to 32 atoms): 74 to 1,033 s each on 16 vCPUs (AMD EPYC).", "r²SCAN relaxation of the superlattice in VASP, 2 runs (96 atoms): 797 to 1,445 s each on 60 vCPUs (AMD EPYC, Intel Xeon)."]}